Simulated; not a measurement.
{"what": "Modifying a surface, as before an etch: added H, on bare Ge(100), with buckled dimers (p(2×2))", "coverage": "2 H atoms in the cell, which is 1.6 per nm², or 1/4 for each (1×1) cell of the unreconstructed face", "series": "The coverage changes, through 2, 4, 6, 8, 10, 12 and 16 in the cell.", "method": "Plane-wave PAW DFT in our DFT code, with a smooth cutoff centred on 570 eV, a Γ-centred 3×3 mesh, a dipole correction, and Gaussian smearing of 0.02 eV, extrapolated to zero. Slabs and gases were relaxed in r²SCAN+rVV10. RPBE, rev-vdW-DF2 and HSE06 are single points on the r²SCAN+rVV10 structures and lattice, and of those only rev-vdW-DF2 has dispersion. The cell keeps the untreated lattice, so a modified layer can be strained. Energies have no zero-point, thermal or spin–orbit terms, and none is a barrier. Each slab's energy had a search for lower electronic states, spin-polarised ones included (a lighter one in HSE06). Each gas is the lowest of a few shapes, in each functional's own lowest spin, which needn't be the measured ground state.", "starting_surface": "Ge₅₆H₁₆, over 128.0 Å². The slab was cut from the bulk crystal, with 7 atomic layers and an H-capped back. The lowest 2 layers and their H are held. The p(2×2) buckling stands in for the real face's closely related c(4×2).", "search": "Basin hopping with short anneals, on the learned potentials PET-MAD-XS and PET-MAD-S (1.6), which have no spin, tried 5,556 structures, with the added atoms on the surface, in its bonds and beneath it. The lowest structures on like materials and with other added elements were also tried here, first on a learned potential. The surface's own atoms could move, but none was added or lost. A structure didn't count if a molecule had come off (but for a hydride that hydrogen bonds hold), if two like added atoms had bonded, if one lay among the held atoms, or if it stood over 6 Å above the starting top. DFT calculated 9 of them and relaxed 7, with PET-MAD-S choosing the optimiser's steps. The lowest in this cell needn't be the real surface's form, nor one that it can reach.", "known_errors": "This kind's check against measurements passed for structures, and missed for energies and levels. In r²SCAN+rVV10, 25 bond lengths of adatoms on metals, Si and Ge were off by a mean 1.3% (0.03 Å), and the commonest site was right in all 30 layers, though for I on Ni(100) the lowest structure was a rebuilt one, and not the measured overlayer. It overbound H, O, Cl and I on metals by a mean 12% of the bond to the free atom (0.41 eV in 14 cases, against a mark of 8%), and by 28% in the four with a halogen. On those 14, rev-vdW-DF2 erred by 12% and RPBE by 5%. They take the lowest calculated coverage, which can be below the measured one. In r²SCAN+rVV10, eight changes of a work function, ionisation energy or electron affinity were off by a mean 38% (0.51 eV, against a mark of 25%), and 11 of 12 measured signs were right. The largest error was 87% (2.6 eV), for O on diamond, where the search found a rebuilt layer that the real surface needn't have. No binding energy was checked on a semiconductor. Against nine measured enthalpies of reactions among main-group gases, the bare electronic energies were off by a mean 2% (0.16 eV) in r²SCAN+rVV10, 8% in RPBE, 5% in rev-vdW-DF2 and 2% in HSE06. Against four of tungsten's fluorides, which also lack spin–orbit coupling, r²SCAN+rVV10 overbound by a mean 7% (0.9 eV). Removal energies haven't been checked against measurements, and aren't etch rates. They can jump by several eV between coverages, with how well the hole heals. Of about 1,600 whose remaining atoms another calculation also reached, a fifth were over 10% lower with the rest in its lowest known form. RPBE's removal energies can be far below the others'. In one test each on Si, TiN and HfO₂, relaxing the slabs in RPBE at its own volume raised them by 1, 5 and 19% (up to 0.65 eV), which closed under a fifth of that difference. A second search, twice as hard and from another seed, ended over 0.05 eV a cell above or below the first in 3 of 78 plain overlayers, and in 33 of 76 rebuilt layers. Those 33 differed by a median 3% of the mean reaction energy (0.04 eV), and four by over 10%. On the same structures and one k-point, VASP differed from our DFT code by a mean 0.7% in both 173 reaction energies (0.01 eV) and 100 removal energies (0.03 eV).", "lowest_structure_in_r²SCAN+rVV10": "The added atoms lie on the surface, and break none of its back bonds.", "reaction_energies_eV (negative is downhill)": [{"reaction": "1/2 H₂(g) → H(surface)", "mean_from_the_starting_surface": {"r²SCAN+rVV10": -0.62, "RPBE": -0.34, "rev-vdW-DF2": -0.41, "HSE06": -0.6}, "methods_on_its_sign": "they agree"}, {"reaction": "H(g) → H(surface)", "mean_from_the_starting_surface": {"r²SCAN+rVV10": -2.95, "RPBE": -2.63, "rev-vdW-DF2": -2.84, "HSE06": -2.87}, "methods_on_its_sign": "they agree"}], "taking_off_an_atom": {"about": "The energy to take one atom of the surface into the gas, alone or with ligands from within 5 Å. PET-MAD-S ranked up to 12 unlike atoms that have enough within that reach, mostly with only their own and the nearest others, and DFT relaxed what the easiest of those left behind. That had no further search, so each value is an upper bound on its reaction's energy in this cell. A lone atom was taken from a modified site. Bonds and moves are net changes, since a like atom can drop into the hole. Only these products were tried.", "from_this_surface": [{"leaves_as": "GeH(g)", "its_unpaired_electrons_in_r²SCAN+rVV10": 1, "energy_eV": {"r²SCAN+rVV10": 5.19, "RPBE": 4.02, "rev-vdW-DF2": 4.46, "HSE06": 5.02}, "methods_on_the_sign": "they agree", "bonds_cut": {"Ge–Ge": 3, "Ge–H": 1}, "its_ligands": "It had none of its 1 ligand, and took 1 from other atoms.", "atoms_tried": 9, "largest_move_of_the_rest_Å": 0.55, "doubts": ["Some of these results are doubtful; see the notes after them."], "notes_on_the_results": {"doubts": ["It has little or no gap in r²SCAN+rVV10, and the mesh was chosen for a slab with one."]}}, {"leaves_as": "GeH₂(g)", "its_unpaired_electrons_in_r²SCAN+rVV10": 0, "energy_eV": {"r²SCAN+rVV10": 5.04, "RPBE": 3.5, "rev-vdW-DF2": 4.02, "HSE06": 4.78}, "methods_on_the_sign": "they agree", "bonds_cut": {"Ge–Ge": 3, "Ge–H": 1}, "its_ligands": "It had 1 of its 2 ligands, and took 1 from other atoms.", "atoms_tried": 4, "largest_move_of_the_rest_Å": 0.45}], "from_the_starting_surface": [{"leaves_as": "Ge(g)", "its_unpaired_electrons_in_r²SCAN+rVV10": 2, "energy_eV": {"r²SCAN+rVV10": 5.17, "RPBE": 4.04, "rev-vdW-DF2": 4.58, "HSE06": 4.93}, "methods_on_the_sign": "they agree", "bonds_cut": {"Ge–Ge": 3}, "atoms_tried": 4, "largest_move_of_the_rest_Å": 0.74}]}, "the_modified_layer": {"about": "All in r²SCAN+rVV10, as means over each group. For the surface's own atoms, two numbers are the values before and after the modification. Bonds are judged by distance. A back bond joins two of the starting surface's atoms, other than H and terminal groups, and counts as broken once it's 25% longer or another atom has gone into it. ICOHP (more negative for a stronger covalent bond, and not a bond energy) and the bond order ICOBI come from our DFT code's own, still provisional projection, and compare only between bonds of the same elements. Bader's charges are left out where their basins are in doubt. Löwdin's depend on the projection, and show only trends.", "added_atoms": [{"atoms": "2 H, bonded to 1 Ge", "height_over_those_Å": 1.44, "Bader_charge_e": -0.31, "Löwdin_charge_e": -0.02, "H–Ge": {"length_Å": 1.539, "ICOHP_eV": -6.03, "ICOBI": 0.93}}], "lowest_and_highest_added_atom_over_the_starting_top_Å": [1.0, 1.02], "mean_distance_to_the_nearest_like_added_atom_Å": {"H": 3.55}, "the_surface's_atoms": [{"atoms": "2 Ge, bonded to 1 H of the added atoms", "rise_Å": -0.02, "Bader_charge_e": [0.07, 0.32], "change_of_Löwdin_charge_e": 0.04, "back_bonds_an_atom": {"before": 3.0, "kept": 3.0}, "kept_back_bonds": {"to": "Ge", "length_Å": [2.5, 2.47], "ICOHP_eV": [-4.86, -5.01], "ICOBI": [0.904, 0.89]}}], "broken_back_bonds_in_the_cell": 0}, "levels_eV": {"about": "The edges are the highest filled and lowest empty levels on the mesh, from the vacuum over the top face. The whole slab's are often states of its untreated back. They are a thin slab's, which may be surface states, and aren't the bulk's ionisation energy or electron affinity.", "edges": {"r²SCAN+rVV10": {"before": {"whole_slab": [-4.97, -4.65]}, "after": {"whole_slab": [-4.97, -4.49]}}, "HSE06": {"before": {"whole_slab": [-5.07, -4.41]}, "after": {"whole_slab": [-5.08, -4.26]}}}, "rise_of_the_vacuum_level_over_the_held_atoms'_potential": {"r²SCAN+rVV10": -0.03, "RPBE": 0.0, "rev-vdW-DF2": 0.0, "HSE06": -0.02}}, "other_structures": {"others_that_r²SCAN+rVV10_relaxed_to_within_0.01_to_0.2_eV_a_cell": 1, "some_with_other_sites_or_bonds (which needn't be the next lowest)": [{"r²SCAN+rVV10_energy_above_this_one_eV_a_cell": 0.79, "added_atoms": "1 H bonded to 1 Ge; 1 H bonded to 2 Ge. Broken bonds of the surface's own: 1."}]}, "structure": {"about": "Relaxed in r²SCAN+rVV10, in Cartesian Å, and without its 48 deepest atoms.", "cell": [[11.313, 0.0, 0.0], [0.0, 11.313, 0.0], [0.0, 0.0, 29.0]], "added": ["H 2.98 2.68 12.70", "H 5.49 0.17 12.68"], "others": ["Ge 10.87 6.10 11.68", "Ge 6.05 5.24 11.67", "Ge 0.42 10.92 11.67", "Ge 5.07 0.59 11.26", "Ge 3.30 2.35 11.23", "Ge 7.78 3.60 10.87", "Ge 2.05 9.19 10.87", "Ge 9.18 7.79 10.85", "Ge 10.05 9.93 10.07", "Ge 7.03 6.92 10.07", "Ge 1.26 7.03 10.07", "Ge 9.94 4.40 10.07", "Ge 4.39 4.22 10.06", "Ge 1.43 1.27 10.06", "Ge 6.98 1.47 10.00", "Ge 4.19 9.99 10.00", "Ge 2.84 5.65 8.74", "Ge 0.01 2.82 8.74", "Ge 8.49 11.31 8.70", "Ge 5.66 8.48 8.70", "Ge 0.00 8.49 8.48", "Ge 8.48 5.66 8.48", "Ge 5.63 2.86 8.45", "Ge 2.80 0.02 8.45"]}, "beyond_DFT": {"method": "The RPA is exact exchange and the random-phase approximation's correlation on PBEsol's orbitals, in our DFT code, as single points without spin on the r²SCAN+rVV10 structures, and rSE adds renormalised single excitations. The slabs have one shifted k-point, or 2×2 where that needed a large correction, and 10 Å or more of vacuum, and the response a cutoff of 200 eV, with our DFT code's own corrections for the mesh and that cutoff. A 2×2 mesh moved three such energies by at most 2%, and six with large corrections by 1 to 22% (about 0.02 eV at most). 400 eV moved three on Si(100) by about 1%. These values haven't been checked against measurements.", "k_mesh": "1×1", "reaction": "1/2 H₂(g) → H(surface)", "mean_from_the_starting_surface_eV": {"RPA": -0.51, "RPA+rSE": -0.56}}, "run_times": ["r²SCAN+rVV10 relaxation of the starting surface in our DFT code, with other functionals' single points (72 atoms): 644 s on 16 vCPUs (AMD EPYC).", "r²SCAN+rVV10 relaxations of a gas in our DFT code, with other functionals' single points, 5 runs (1 to 3 atoms): 29 to 582 s each on 8 vCPUs (AMD EPYC).", "r²SCAN+rVV10 relaxations with the treatment undone, in our DFT code (72 atoms): 652 s on 16 vCPUs (Intel Xeon 6975P-C).", "r²SCAN+rVV10 relaxations of the surfaces that products leave behind, in our DFT code, with other functionals' single points, 3 runs (71 to 72 atoms): 2,861 to 8,764 s each on 16 vCPUs (AMD EPYC, Intel Xeon).", "HSE06 single points in our DFT code, from r²SCAN+rVV10's states, 2 runs (71 atoms): 126 to 132 s each on one H200.", "basin hopping on the learned potentials PET-MAD-XS and PET-MAD-S (1.6), 2 runs (74 atoms): 570 to 642 s each on 16 vCPUs (Intel Xeon).", "r²SCAN+rVV10 relaxations of a coverage's candidates in our DFT code, with other functionals' single points (74 atoms): 3,955 s on 16 vCPUs (AMD EPYC).", "relaxations with a learned potential, and not DFT, 2 runs (74 atoms): 1 s each on one shared H100.", "HSE06 single points in our DFT code, from r²SCAN+rVV10's states (72 atoms): 69 s on one H100.", "the RPA on PBEsol's orbitals, in our DFT code, 2 runs (72 to 74 atoms): 50 to 51 s each on one H200.", "the RPA on PBEsol's orbitals, in our DFT code (2 atoms): 11 s on one H100."]}